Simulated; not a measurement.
{"what": "The passage of one Na atom through monolayer h-BN with a four-atom hole (one N and its three neighbours) whose 6 rim atoms are replaced by O.", "series": ["Metals through monolayer h-BN with a four-atom hole (one N and its three neighbours) whose 6 rim atoms are replaced by O (the metal changes)", "Na through openings in monolayer h-BN (the opening changes)"], "method": "Plane-wave PAW DFT in our DFT code, with a smooth cutoff about 540 eV, Gaussian smearing of 0.01 eV, a dipole correction and a search for lower electronic states at each minimum and top. Structures, and every value that names no other method, are from r²SCAN+rVV10 on Γ alone, at its own lattice constant. The values of HSE06+rVV10, rev-vdW-DF2, RPBE are single points at those structures, and not their own minima or saddles. HSE06's rVV10 has our DFT code's own fitted damping. RPBE has no dispersion. The periodic cell is neutral, with one guest, and the sheet free-standing, with no substrate, metal film or field. Energies are static, with no zero-point or thermal terms, and with collinear spin and no spin–orbit coupling.", "search": "The learned potential PET-MAD-S 1.6 proposed the structures: it dropped the atom on up to ten spots of each face (or of one, where they're alike) and put it at 16 random places in the sheet, all within 3.1 Å of the defect's middle. The minima and tops given here were then relaxed in r²SCAN+rVV10, with every atom free and the cell fixed, the tops by a climbing elastic band. The atom was also dropped into the widest channel in r²SCAN+rVV10 itself. The path is the lowest over all those hops, which may be joined through copies by symmetry. Hops that looked far lower than the highest weren't climbed. No path was tried on which the atom stays behind in place of one of the sheet's, so a lower route may exist.", "lab_check": "The barriers are unchecked, as we found no measured one for a metal's passage through a known opening. Against related measurements, mostly on supported sheets or bulk crystals, r²SCAN+rVV10 missed two of our marks. Taking a top under the free atom's energy plus 0.3 eV as passable, it gave 4 of 5 reported outcomes (3 of them inferred with DFT's help), but not the only one that was blocked, Au at bilayer silica. For K on graphene it gave a binding 46% (0.46 eV) stronger, and a height just over 7% lower, than those on graphite, against marks of 25% and 7%. It met our marks on 6 bond lengths in graphene's holes (1.2% off on average; 4 are EXAFS fits of N-doped carbon powders) and on adatoms' sites and magnetism (5 of 6 right, but not Co's site).", "known_errors": "The search can miss a lower path or minimum. A second one, with other random starts and twice the effort, moved 5 of 58 random cases' barriers by over 0.1 eV: one down by 0.4 eV (53%), and four up by 8 to 14%. Another learned potential led DFT to a barrier over 0.1 eV lower in 2 of 27 (by 4 to 5%), and to such a deeper minimum in 1 of 28 (by 7% of its binding). Cells about twice as large moved 10 barriers by 0.05 eV on average (1.5% of their mean, but 45% of the smallest), and their binding energies by up to 7%, though the cases that depend most on the k-mesh weren't among them. In 4 cases VASP, on the same structures, differed by up to 0.02 eV in the barrier (at most 8%) and up to 0.13 eV in the binding energy (29% of that one).", "definitions": "A minimum counts if the guest has pulled none of the sheet's atoms from its place and lies within 3.9 Å of the defect's axis, or else only where no other was found. A landing is the lowest such one that an atom dropped from that side relaxed into, which can lie within the sheet, or at which the proposed paths stopped at over 0.5 Å from the middle on that side, if the way from there has the same top. A barrier is the path's top over that landing, so it leaves out the energy to get away again afterwards. The binding energy is the free atom's and the empty sheet's, less that of the deepest minimum that counts, which needn't lie on the path. A height is over the sheet's middle plane, as that lies about the atom. The solid metal is bcc Na.", "empty_sheet": {"cell": "B33O6N29", "unstrained_lattice_constant_A": 2.499, "faces_are_alike": true, "widest_straight_channel_radius_to_the_nuclei_A": 2.56, "buckling_A": 0.01, "cell_moment_muB": {"r²SCAN+rVV10": 0.0, "HSE06+rVV10": 0.0, "rev-vdW-DF2": 0.0, "RPBE": 0.0}, "highest_filled_and_lowest_empty_level_from_the_upper_vacuum_eV": {"r²SCAN+rVV10": [-6.24, -0.85], "HSE06+rVV10": [-6.8, -1.04]}, "about": "This is the lowest form that was found from starts near the plain cut. One whose atoms have hopped to other sites could be lower.", "largest_move_as_the_opening_relaxed_A": 0.1}, "free_atom_moment_muB": {"r²SCAN+rVV10": 1.0, "HSE06+rVV10": 1.0, "rev-vdW-DF2": 1.0, "RPBE": 1.0}, "outcome": "From above the atom relaxes as far as it does from below, so no barrier was found on the way in. What holds it back is the depth of its minimum. In r²SCAN+rVV10 the opening holds the atom 0.7 eV more tightly than the perfect sheet does, so getting away costs more than passing.", "energies": {"barrier_from_above_eV": {"r²SCAN+rVV10": 0.0}, "binding_energy_eV": {"r²SCAN+rVV10": 0.88, "HSE06+rVV10": 0.81, "rev-vdW-DF2": 0.95, "RPBE": 0.44}, "deepest_minimum_over_the_solid_metal_eV": {"r²SCAN+rVV10": 0.25}, "deepest_minimum_over_an_adatom_on_the_perfect_sheet_eV": {"r²SCAN+rVV10": -0.74, "HSE06+rVV10": -0.68, "rev-vdW-DF2": -0.8, "RPBE": -0.46}}, "agreement": {"binding_energy": "The 4 functionals span 0.51 eV (58% of r²SCAN+rVV10's value), and agree on the sign."}, "landing_from_above": {"height_A": -0.01, "nearest_neighbours_A": {"O": [2.54, 2.54, 2.54, 2.54, 2.55, 2.55], "B": [2.95, 2.95, 2.96]}, "guest_hirshfeld_moment_muB": 0.24, "guest_bader_charge_e": 0.82, "largest_move_of_a_sheet_atom_A": 0.03, "cell_moment_muB": {"r²SCAN+rVV10": 1.0, "HSE06+rVV10": 1.0, "rev-vdW-DF2": 0.0, "RPBE": 0.0}, "highest_filled_and_lowest_empty_level_from_the_upper_vacuum_eV": {"r²SCAN+rVV10": [-1.95, -1.54], "HSE06+rVV10": [-1.91, -1.61]}}, "structures": {"about": "Cartesian positions in Å, from r²SCAN+rVV10, of the guest and of 24 of the sheet's atoms about its way.", "cell": [[14.996, 0.0, 0.0], [-7.498, 12.987, 0.0], [0.0, 0.0, 14.0]], "empty": ["B -2.44 2.88 0.00", "O -1.20 2.26 0.00", "B 1.28 -3.55 0.00", "N 2.50 -4.32 0.00", "O 1.35 -2.17 0.00", "O 2.56 -0.09 0.00", "B 0.00 2.93 0.00", "O 1.20 2.26 0.00", "N 0.00 4.36 0.00", "B 2.53 -1.46 0.00", "N 3.78 -2.18 0.00", "B 3.71 0.67 0.00", "N 4.99 -0.01 0.00", "B 2.44 2.88 0.00", "N 3.68 2.13 0.00", "N -2.50 -4.32 0.00", "N -3.78 -2.18 0.00", "B -3.71 0.67 0.00", "O -2.56 -0.09 0.00", "N -3.68 2.13 0.00", "B -1.28 -3.55 0.00", "N 0.00 -4.25 0.00", "B -2.53 -1.46 0.00", "O -1.35 -2.17 0.00"], "landing_from_above": ["Na 0.00 0.00 0.01", "B -2.44 2.88 0.01", "O -1.19 2.25 0.02", "B 1.28 -3.56 0.01", "N 2.50 -4.32 0.00", "O 1.35 -2.15 0.02", "O 2.54 -0.10 0.02", "B 0.00 2.95 0.02", "O 1.19 2.25 0.02", "N 0.00 4.37 0.00", "B 2.56 -1.48 0.02", "N 3.78 -2.18 0.00", "B 3.72 0.67 0.01", "N 4.99 -0.01 0.00", "B 2.44 2.88 0.01", "N 3.68 2.13 0.02", "N -2.50 -4.32 0.00", "N -3.78 -2.18 -0.01", "B -3.72 0.67 0.01", "O -2.54 -0.10 0.02", "N -3.68 2.13 0.01", "B -1.28 -3.56 0.01", "N 0.00 -4.25 0.01", "B -2.56 -1.48 0.01", "O -1.35 -2.15 0.02"]}, "run_times": ["relaxation with r²SCAN+rVV10 in our DFT code (2 atoms): 4 s on 8 vCPUs (AMD EPYC).", "starting structures, relaxed by the learned potential PET-MAD-S 1.6 (68 atoms): 58 s on 4 vCPUs (AMD EPYC).", "r²SCAN+rVV10 relaxations in our DFT code, with searches for lower electronic states, 8 runs (68 to 69 atoms): 30 to 246 s each on 16 vCPUs (AMD EPYC, AMD EPYC 9755, Intel Xeon).", "a search for resting places and paths, by the learned potential PET-MAD-S 1.6 (69 atoms): 85 s on 8 vCPUs (Intel Xeon).", "single points in our DFT code, with searches for lower electronic states, by r²SCAN+rVV10, rev-vdW-DF2, RPBE, 3 runs (1 to 69 atoms): 58 to 580 s each on 16 vCPUs (AMD EPYC, Intel Xeon).", "HSE06+rVV10 single point in our DFT code, started from r²SCAN+rVV10's, with searches for lower electronic states (69 atoms): 818 s on 16 vCPUs (Intel Xeon).", "HSE06+rVV10 single point in our DFT code, started from r²SCAN+rVV10's, with searches for lower electronic states (1 atoms): 13 s on one H200.", "HSE06+rVV10 single point in our DFT code, started from r²SCAN+rVV10's, with searches for lower electronic states (68 atoms): 20 s on one H100.", "r²SCAN+rVV10 relaxation of the solid metal in our DFT code (1 atoms): 17 s on 8 vCPUs (AMD EPYC)."]}